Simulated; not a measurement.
{"formula": "CsNa(SH)2", "space_group": "I4/m", "property": "orbital make-up of the electronic states", "method": {"name": "r²SCAN, with Löwdin's projections of the states", "program": "our DFT code", "known_error": "In our tests on 61 crystals, our DFT code and VASP agreed within 0.05 eV on a centre and 1 point on a share nine times in ten, but another choice of orbitals often changes a share by 10 to 60% of itself, and typically moves a centre by 0.1 eV, or by 0.3 for an early metal's d and 0.7 for a metal's p."}, "notes": ["Our DFT code projects the states on free atoms' orbitals, made orthogonal by Löwdin's method, and our own script averages over energy, so counts and shares are approximate.", "A shell's centre is the mean energy of the middle 80% of its filled states, over all its element's atoms, and its marks are the means around their 10% and 90% points. Its count includes its share of the bonds, so a formally empty shell has one too.", "Energies are from the valence-band top, and states are counted down to −12 eV, or −17 for Cs 5p and S 3p. A shell may have gaps between its marks, so its centre is a mean and needn't be a level. Weight in a distant band can pull a mark far out, and the centre too.", "The shares of the highest filled and the lowest empty state are means over any states that are degenerate with them. Those within 0.3 eV can differ, since a flatter band nearby can outweigh that state.", "The empty d shell of Cs isn't projected on, so the other atoms' shares take in part of that weight.", "These states are calculated without spin–orbit coupling, which would split Cs 5p.", "The remaining notes are on the crystal's structure and ground state.", "The gap in r²SCAN is typically 20 to 30% too narrow, by our tests."], "caution": "Some of these results are doubtful; see the notes after them.", "values": {"filled_shells": {"Cs 5p": {"electrons_per_atom": 6.0, "centre_eV": -7.32, "lower_mark_eV": -7.6, "upper_mark_eV": -7.1}, "H 1s": {"electrons_per_atom": 0.8, "centre_eV": -6.82, "lower_mark_eV": -11.9, "upper_mark_eV": -3.6}, "S 3p": {"electrons_per_atom": 5.0, "centre_eV": -1.2, "lower_mark_eV": -4.2, "upper_mark_eV": -0.3}}, "shares_within_0.3_eV_of_the_valence_band_top_percent": {"S 3p": 97, "the rest": 3}, "shares_within_0.3_eV_of_the_conduction_band_bottom_percent": {"H 1s": 8, "S 3p": 5, "the rest": 87}, "shares_of_the_highest_filled_state_percent": {"S 3p": 98, "the rest": 2}, "shares_of_the_lowest_empty_state_percent": {"H 1s": 7, "S 3p": 2, "the rest": 91}}, "structure": {"cell": {"a": 8.157, "c": 8.448}, "sites": [["Cs", "4e", 0, 0, 0.2404], ["Na", "4d", 0, 0.5, 0.25], ["H", "8h", 0.2614, 0.2986, 0], ["S", "8h", 0.1576, 0.6526, 0]], "relaxed_in": "r²SCAN", "starting_structure": "a calculated one, made by putting other elements into a structure from the Materials Project or the Crystallography Open Database and relaxing it with the learned potential PET-OMat"}, "ground_state": {"method": "r²SCAN", "program": "our DFT code", "energy_above_hull_meV_per_atom": 13, "magnetic_order": "none"}, "notes_on_the_results": {"notes": ["The highest energy at which Cs 5p holds most of the states is −7.00 eV, and the next band begins 2.05 eV above that.", "The rest of the states lies in shells that aren't named, such as most elements' outer s, or in no orbital, as between the atoms. At the conduction-band bottom it is so large that the named shells are a poor description. Most metals' empty p shells aren't projected on, so their neighbours' counts and shares take in part of that weight."]}, "run_times": {"this_property": ["Our DFT code, r²SCAN single point with density of states (12 atoms, 5×5×5 k-mesh, 10×10×10 k-mesh for the density of states): 16 s on 16 vCPUs (Intel Xeon)."]}}